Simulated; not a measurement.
{"formula": "Y4Zr3O12", "space_group": "P-1", "property": "point defect", "of": {"defect": "Co on Zr's site", "site": ["Zr", "1a", 0, 0, 0]}, "method": {"name": "r²SCAN supercell at one k-point, searched from several starting structures in PBEsol, relaxed in VASP, given its energies by single points in our DFT code, corrected for its size, and set against HSE06's band edges", "program": "VASP 6.6.1 for the supercells' structures, with our DFT code for their energies, our DFT code for the band edges and the permittivity, our DFT code for the search for higher spins, and pydefect 0.10.1 for the correction", "known_error": "Twenty-nine levels of Ti to Cu, nearly all in tetrahedral semiconductors, were 0.2 eV from measured ones on average, but both in gaps of over 3.5 eV were 0.8 too high; formation energies were 0.5 eV off for Schottky and Frenkel pairs, nearly all in halides, and a like calculation of neutral oxygen vacancies was 0.8 eV off. All those tests but the oxygen vacancies' had VASP's energies for the supercells, and not our DFT code's. For those energies the cells weren't relaxed again in our DFT code, which would usually change the energies only slightly. A capture's relaxation and emission peak are more sensitive to that."}, "notes": ["The remaining notes are on the crystal's structure and ground state.", "The gap in r²SCAN is typically 20 to 30% too narrow, by our tests."], "caution": "Some of these results are doubtful; see the notes after them.", "values": {"host_band_gap_eV": 5.83, "stable_charges": null, "transition_levels": [{"charges": "+3/+2", "above_valence_band_eV": null, "below_conduction_band_eV": null}, {"charges": "+2/+1", "above_valence_band_eV": null, "below_conduction_band_eV": null}, {"charges": "+1/0", "above_valence_band_eV": null, "below_conduction_band_eV": null}, {"charges": "0/-1", "above_valence_band_eV": 2.12, "below_conduction_band_eV": 3.71}, {"charges": "-1/-2", "above_valence_band_eV": 3.2, "below_conduction_band_eV": 2.62}, {"charges": "-2/-3", "above_valence_band_eV": 5.53, "below_conduction_band_eV": 0.3}], "formation_energy_with_fermi_level_at_valence_band_top_eV": {"+3": null, "+2": null, "+1": null, "0": 1.65, "-1": 3.76, "-2": 6.97, "-3": 12.49}, "formation_energy_with_fermi_level_in_mid_gap_eV": 0.85, "growth_for_these_energies": {"favours_the_defect": "most", "chemical_potentials_from_elements_at_0_K_eV": {"Co": -1.72, "Zr": -9.24}, "in_equilibrium_with": ["O₂ gas at 1000 K and 1 bar", "solid Y₂O₃ from the Materials Project", "solid Co₃O₄ from the Materials Project"]}, "unpaired_electrons": {"+3": 2, "+2": 3, "+1": null, "0": null, "-1": null, "-2": 3, "-3": 2}, "capture_of_a_carrier": {"charge_before": -2, "captures": "hole", "zero_phonon_line_eV": 3.2, "relaxation_energy_eV": 0.95, "mean_phonon_energy_meV": 62, "huang_rhys_factor": 15.3, "classical_barrier_to_nonradiative_capture_eV": 1.34, "emission_peak_if_radiative_eV": 2.26, "emission_width_at_300_K_eV": 0.63}}, "structure": {"cell": {"a": 6.318, "b": 6.37, "c": 6.552, "alpha": 99.88, "beta": 98.48, "gamma": 99.61}, "sites": [["Y", "2i", 0.3027, 0.1345, 0.6097], ["Y", "2i", 0.3871, 0.6996, 0.8659], ["Zr", "1a", 0, 0, 0], ["Zr", "2i", 0.1518, 0.6025, 0.3301], ["O", "2i", 0.0224, 0.6788, 0.8823], ["O", "2i", 0.0787, 0.9126, 0.3046], ["O", "2i", 0.1716, 0.4303, 0.5746], ["O", "2i", 0.3138, 0.0662, 0.9406], ["O", "2i", 0.4114, 0.8115, 0.5657], ["O", "2i", 0.4137, 0.5837, 0.1795]], "relaxed_in": "r²SCAN", "starting_structure": "a calculated one from the Materials Project"}, "ground_state": {"method": "r²SCAN", "program": "our DFT code", "energy_above_hull_meV_per_atom": 0, "magnetic_order": "none"}, "notes_on_the_results": {"notes": ["Charges from +3 to −3 were calculated, in a supercell of 76 atoms whose images lie 9.7 Å apart. There, at one mean-value k-point, away from Γ, VASP relaxed 39 defect structures with PBEsol, and then, with r²SCAN, the best at each charge that the defect held. A relaxation stops, often at its first step in the second functional, once it is predicted to gain under 4 meV more in the first or 8 meV in the second, and that gain is counted. One that runs out of steps may have up to 50 meV left. The size correction (after Kumagai and Oba) uses a static permittivity of 17 to 22 by axis. Of two sites it is on the one that is lowest at a charge of −1, by 0.37 eV in PBEsol. Its other charges were started only there, and on another site its levels may differ.", "Aligned by the mean electrostatic potential, HSE06's valence-band top lies 0.75 eV below r²SCAN's, and its conduction-band bottom 0.37 eV above r²SCAN's, whose gap is 4.70 eV with the supercell's settings. Unless it is said below, a deep level stays put while those edges move, so its depth changes by that edge's shift.", "The formation energies and levels are from single points in our DFT code with r²SCAN, at the same k-point, on the structures that VASP relaxed: the perfect cell's and the defect's at charges of +3, +2, +1, 0, −1, −2 and −3. The elements' energies are our DFT code's too, as the chemical potentials are. The structures, the spins, the orbitals that decide which states count and the relaxation that follows a capture are VASP's. So are r²SCAN's own gap and band edges above, and the energy by which the perfect crystal traps a carrier, which therefore compares only roughly with the energies here.", "At a charge of −1, with four unpaired electrons and 79% of the atoms' spin on one Co, it has 6 O at 1.89 to 2.27 Å, where Zr had 6 O at 2.06 to 2.17 Å. At a charge of −2, with three unpaired electrons and 91% of the atoms' spin on one Co, it has 6 O at 2.05 to 2.35 Å, where Zr had 6 O at 2.06 to 2.17 Å. At a charge of 0, with three unpaired electrons and 78% of the atoms' spin on one Co, it has 6 O at 1.83 to 2.31 Å, where Zr had 6 O at 2.06 to 2.17 Å. At a charge of +1, with two unpaired electrons and 64% of the atoms' spin on one Co, it has 6 O at 1.79 to 2.06 Å, where Zr had 6 O at 2.06 to 2.17 Å. At a charge of −3, with two unpaired electrons and 92% of the atoms' spin on one Co, it has 6 O at 2.13 to 2.41 Å, where Zr had 6 O at 2.06 to 2.17 Å.", "Where a closed shell's last filled and first empty orbitals lay close in energy and were at least partly localised, our DFT code relaxed it in r²SCAN both without spin and as a triplet. For the charge of +3, where they lay 0.06 eV apart, the triplet was then relaxed in VASP too, and there it lies 0.72 eV lower than the closed shell, and so takes its place. No state with opposed spins and no net moment was sought.", "At a charge of −2 the defect can capture a hole from the valence-band top, which frees 3.20 eV. The atoms then move, by 1.6 amu^½ Å in mass-weighted distance, and give 0.95 eV to phonons, so the emission peaks at 2.26 eV. Of that relaxation, 0.35 eV is the correction for the cell's size, mostly for the ions' polarisation beyond it. The motion and its forces are only those within the cell. By the forces that set off that motion, the phonons' mean energy is 62 meV, and so the Huang–Rhys factor is 15. That makes the band 0.57 eV wide at half its height in the cold, and 0.63 eV at 300 K. The two states' parabolas cross 1.3 eV up, which is the classical barrier to capture without light. Any error in HSE06's gap passes into these energies. Stiff modes rule the phonons' mean energy, so the Huang–Rhys factor is a lower bound. This isn't the light of a transition within Co's own d or f shells, which wasn't calculated. The hole is taken from its band's edge, though by this method it first traps itself in this crystal, by 0.74 eV, which would lower the zero-phonon line by as much. In our tests in GaN, this method's emission peaks were 0.15 to 0.9 eV too low.", "At a charge of −3 at least one starting structure didn't settle, or rearranged the whole cell, and is left out. Where Co has a partly filled d or f shell, its levels are less sure, since r²SCAN misplaces such a shell. The spin isn't settled, since with four unpaired electrons the charge of +1 lies only about 0.10 eV higher than with two; and with one unpaired electron the charge of 0 lies only about 0.07 eV higher than with three; and with two unpaired electrons the charge of −1 lies only about 0.15 eV higher than with four.", "This method gives each carrier all of its band edge's move from r²SCAN to HSE06, or none of it, though a carrier may really take a part. Carriers that several atoms near the defect share are given none, which may leave the calculated state too low at a charge of +3, +2, +1 and 0. So the energy at a charge of +3, +2 or +1 turns on that, and isn't settled. That leaves the list of stable charges and the levels (+3/+2), (+2/+1) and (+1/0) unsettled.", "These numbers aren't settled, and are only for information. The charges that came out stable are +3, +2, +1, 0, −1, −2 and −3. With the Fermi level at the valence-band top, the formation energy came out at −1.33 eV at a charge of +3, −0.69 eV at +2 and 0.19 eV at +1. Counted from the valence-band top, the runs put the level (+3/+2) at 0.64 eV, the level (+2/+1) at 0.88 eV and the level (+1/0) at 1.46 eV.", "O₂ is taken as no richer than at 1000 K and 1 bar, and all else is at 0 K. With the Fermi level less than 2.34 eV below the conduction-band bottom its energy is below zero, so it would form until it had pushed the Fermi level back.", "The level (−2/−3) lies inside r²SCAN's own conduction band, and would leave the gap if it moved with that edge to HSE06's. By this method, the last hole at a charge of +3 and +2 is bound hardly more deeply, if at all, than one that traps itself in the perfect crystal, which gains 0.74 eV with its self-interaction avoided. So it may belong or pass to the host, and those charges may not be stable. By this method, the last electron at a charge of −3 is bound hardly more deeply, if at all, than one that traps itself in the perfect crystal, which gains 0.49 eV with its self-interaction avoided. So it may belong or pass to the host, and that charge may not be stable. Its structure at a charge of +3 and +2 isn't described here, and may differ by bonds that are broken or made. No charge more positive than +3 was calculated, though it may reach one, so a level may be missing, and the formation energy too high. Only the nearest neighbours are listed, so longer bonds may be left out. HSE06 often makes so wide a gap too narrow, by a few tenths of an eV or, in the widest, by over 2 eV, so levels may lie further from one edge or both than is given, and one just inside the true gap may be missed. The edges' error also passes into the formation energies of charged states, and of those with a shallow or localised carrier."]}, "run_times": {"this_property": ["Our DFT code, r²SCAN single point, 9 runs: from 14 s (19 atoms, 48 k-points) to 2.2 min (76 atoms, 1 k-point, spin-polarised, charged cell) on 4 vCPUs (Intel Xeon), summing to 11 min.", "Our DFT code, HSE06 single point with band energies (19 atoms, 3×3×3 k-mesh, bands at 8 k-points): 1.9 min on 16 vCPUs (Intel Xeon).", "Our DFT code, r²SCAN single point with band energies (19 atoms, 100 k-points, bands at 4 k-points): 33 s on 4 vCPUs (Intel Xeon Platinum 8488C).", "Our DFT code, r²SCAN DFPT Γ-point phonons, permittivity and Born charges with their ground state (19 atoms, 48 k-points, further k-points of its own for the field's response): 32 s on 16 vCPUs (AMD EPYC).", "pydefect, finite-size charge corrections, 46 runs: 1 to 5 s each on 4 vCPUs, summing to 1.8 min.", "Our DFT code, r²SCAN relaxation of a supercell's atoms, to compare its spins, 2 runs (76 atoms, 1 k-point): 5.2 min (5 steps) and 10 min (spin-polarised, 4 steps) on 4 vCPUs (Intel Xeon).", "Its runs, timed or not, include those on the perfect crystal, and any on an element, but not those behind its hull of competing phases."]}}